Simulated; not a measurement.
{"formula": "Hf8Co3Pd", "space_group": "C222", "property": "relaxed structure and formation energy", "method": {"name": "r²SCAN", "program": "dft", "known_error": "On magnetic metals in our tests, it missed measured formation enthalpies by 0.08 eV per atom and volumes by 2% on average. Its competing phases and elements may have used any of our builds. Put on one zero, their energies agreed within 0.13 meV per atom in nine of ten, but about one magnetic run in fifty ended in another state."}, "notes": ["A learned potential took the relaxation's first steps, and DFT finished it. No distortion of lower symmetry was looked for, except any that an order of spins or orbitals brings, so the crystal may be unstable against one.", "The values with spin–orbit coupling rest on a further run, with no atom moved and the spins started along c. All the others leave it out.", "The hull is built from a list of measured and predicted phases of these elements, in the same method. Most of those were relaxed by a learned potential and then loosely by DFT, which in a few left the potential's cell as it was.", "In our tests the cohesive energies of 22 transition metals missed by 0.4 eV per atom on average, and a compound carries its elements' errors in proportion.", "The states at the Fermi level are averaged over about 0.1 eV.", "A label such as Hf1 counts that element's sites, in the structure's order.", "Our list of phases has no other structure of this formula, so none was compared.", "r²SCAN puts the magnetic metals Cr, Fe and Co too low in energy beside many of their compounds, so one that has been made can seem unstable, most of all where that element is among its competing phases. In our tests, the formation energies of CoSb, Co₂P, Zr₂Co, HfCo₂, FeGe, FeSi and Cr₃Si lay about 0.1 to 0.2 eV per atom above measured ones, but those of Pt's alloys with Cr or Fe (CrPt₃, FePt, FePt₃ and Fe₃Pt) lay about as far below.", "r²SCAN can give a metal moments that are too large, or that the real one lacks, and can choose the wrong order."], "values": {"formation_energy_eV_per_atom": -0.254, "energy_above_hull_meV_per_atom": 81, "cohesive_energy_eV_per_atom": 6.02, "band_gap_eV": 0.0, "states_at_fermi_level_per_eV_per_atom": 0.62, "unenhanced_sommerfeld_coefficient_mJ_per_K2_per_mol_of_atoms": 1.46, "density_g_per_cm3": 12.84, "volume_Å3_per_atom": 18.44, "magnetic_order": "ferrimagnetic", "kind_of_order_is_decided_in_this_method": true, "net_moment_μB_per_formula_unit": 0.82, "formation_energy_with_spin_orbit_eV_per_atom": -0.261, "band_gap_with_spin_orbit_eV": 0.0, "states_at_fermi_level_with_spin_orbit_per_eV_per_atom": 0.63, "dimensions_of_bonding": 3, "is_polar": false, "nearest_neighbours_Å": {"Hf–Co": 2.64, "Hf–Pd": 2.73}, "neighbours": {"Hf1": "2 Pd at 2.73 Å, 2 Co at 2.73 Å and 11 Hf at 3.07 to 3.56 Å", "Hf2": "4 Co at 2.71 Å and 11 Hf at 3.07 to 3.52 Å", "Hf3": "3 Co (1 at 2.64, 1 at 2.66 and 1 at 2.77 Å), 1 Pd at 2.80 Å and 11 Hf at 3.04 to 3.56 Å", "Co1 and Co2": "8 Hf at 2.64 to 2.71 Å and 2 Co at 2.76 Å", "Co3": "8 Hf (4 at 2.73 and 4 at 2.77 Å) and 2 Pd at 2.76 Å", "Pd": "8 Hf (4 at 2.73 and 4 at 2.80 Å) and 2 Co at 2.76 Å"}, "lowest_mixture_of_other_formulas": [{"formula": "HfCo", "space_group": "Pm-3m", "share_of_atoms": 0.5, "formation_energy_eV_per_atom": -0.412, "structure_is_from": "the Materials Project"}, {"formula": "Hf2Pd", "space_group": "I4/mmm", "share_of_atoms": 0.25, "formation_energy_eV_per_atom": -0.514, "structure_is_from": "the Materials Project"}, {"formula": "Hf", "share_of_atoms": 0.25}], "energy_above_that_mixture_meV_per_atom": 81}, "structure": {"cell": {"a": 5.524, "b": 8.954, "c": 8.945}, "sites": [["Hf", "4k", 0.25, 0.25, 0.5816], ["Hf", "4k", 0.25, 0.25, 0.9253], ["Hf", "8l", 0.2451, 0.4225, 0.2406], ["Co", "2a", 0, 0, 0], ["Co", "2b", 0, 0.5, 0], ["Co", "2c", 0.5, 0, 0.5], ["Pd", "2d", 0, 0, 0.5]], "relaxed_in": "r²SCAN", "before_relaxation": {"source": "a calculated one, made by putting other elements into a structure from the Materials Project or the Crystallography Open Database and relaxing it with the learned potential PET-OMat", "space_group": "C222", "cell": {"a": 5.448, "b": 9.007, "c": 8.993}, "sites": [["Hf", "4k", 0.25, 0.25, 0.5847], ["Hf", "4k", 0.25, 0.25, 0.9221], ["Hf", "8l", 0.2433, 0.4193, 0.2401], ["Co", "2a", 0, 0, 0], ["Co", "2b", 0, 0.5, 0], ["Co", "2c", 0.5, 0, 0.5], ["Pd", "2d", 0, 0, 0.5]]}}, "notes_on_the_results": {"notes": ["The formation energy is relative to hcp Hf, ferromagnetic fcc Co (lower in r²SCAN than its usual form) and fcc Pd (ferromagnetic in r²SCAN, unlike the real metal; the moments lower that metal by about 10 meV per Pd atom)."]}, "run_times": {"relaxation_and_ground_state": ["The learned potential PET-OMat, first guess at the structure, which DFT may not use (12 atoms): 7 s on 4 vCPUs (Intel Xeon).", "r²SCAN single point, 8 runs (12 atoms): from 55 s (48 k-points, spin-polarised) to 5.5 min (144 k-points, spin-polarised, light settings) on 4 vCPUs, summing to 20 min.", "r²SCAN single point, 15 runs (spin-polarised): from 21 s (12 atoms, 192 k-points, light settings) to 3.9 min (24 atoms, 96 k-points, light settings) on 16 vCPUs, summing to 26 min.", "r²SCAN relaxation (12 atoms, 180 k-points, spin-polarised, 7 steps): 11 s on one H100 GPU.", "r²SCAN relaxation (24 atoms, 192 k-points, spin-polarised, 5 steps): 2.9 min on 16 vCPUs (AMD EPYC).", "r²SCAN single point with band energies (12 atoms, 384 k-points, bands at 193 k-points, spin-polarised): 1.9 min on 16 vCPUs (AMD EPYC).", "r²SCAN single point with density of states (12 atoms, 108 k-points, 864-point k-mesh for the density of states, spin-polarised): 6 s on one H100 GPU.", "r²SCAN+SOC single point with density of states (12 atoms, 108 k-points, 864-point k-mesh for the density of states): 3.2 min on 16 vCPUs (AMD EPYC).", "Together these used 10 vCPU-hours and 17 s of an H100."]}}